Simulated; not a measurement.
{"formula": "Ca3Ni2Ge7", "space_group": "Cmmm", "property": "relaxed structure and formation energy", "method": {"name": "r²SCAN", "program": "dft", "known_error": "On alloys and other crystals with few anions or none in our tests, it missed measured formation enthalpies by 0.05 eV per atom and volumes by 1.5% on average. Its competing phases and elements may have used any of our builds. Put on one zero, their energies agreed within 0.13 meV per atom in nine of ten, but about one magnetic run in fifty ended in another state."}, "notes": ["A learned potential took the relaxation's first steps, and DFT finished it. No distortion of lower symmetry was looked for, except any that an order of spins or orbitals brings, so the crystal may be unstable against one.", "The hull is built from a list of measured and predicted phases of these elements, in the same method. Most of those were relaxed by a learned potential and then loosely by DFT, which in a few left the potential's cell as it was.", "In our tests the cohesive energies of 22 transition metals missed by 0.4 eV per atom on average, and a compound carries its elements' errors in proportion.", "The states at the Fermi level are averaged over about 0.1 eV.", "A label such as Ca1 counts that element's sites, in the structure's order.", "The formation energy is relative to fcc Ca, ferromagnetic fcc Ni and diamond Ge.", "Our list of phases has no other structure of this formula, so none was compared."], "values": {"formation_energy_eV_per_atom": -0.448, "energy_above_hull_meV_per_atom": 71, "cohesive_energy_eV_per_atom": 4.01, "band_gap_eV": 0.0, "states_at_fermi_level_per_eV_per_atom": 0.45, "unenhanced_sommerfeld_coefficient_mJ_per_K2_per_mol_of_atoms": 1.07, "density_g_per_cm3": 5.48, "volume_Å3_per_atom": 18.82, "magnetic_order": "none", "dimensions_of_bonding": 3, "is_polar": false, "nearest_neighbours_Å": {"Ni–Ge": 2.33, "Ca–Ge": 2.98}, "neighbours": {"Ca1": "12 Ge (4 at 2.98, 4 at 3.03 and 4 at 3.08 Å)", "Ca2": "10 Ge at 3.13 to 3.26 Å and 4 Ni at 3.27 Å", "Ni": "5 Ge (1 at 2.33, 2 at 2.34 and 2 at 2.40 Å) and 5 Ca (4 at 3.27 and 1 at 3.30 Å)", "Ge1": "4 Ca at 2.98 Å and 8 Ge (4 at 3.04 and 4 at 3.08 Å) [cuboctahedron]", "Ge2": "1 Ni at 2.33 Å, 2 Ge at 2.55 Å and 6 Ca (4 at 3.13 and 2 at 3.26 Å)", "Ge3 and Ge4": "2 Ni at 2.34 to 2.40 Å (125 to 127° apart), 6 Ge at 2.98 to 3.08 Å and 4 Ca at 3.03 to 3.25 Å"}, "lowest_mixture_of_other_formulas": [{"formula": "CaNiGe2", "space_group": "Cmcm", "share_of_atoms": 0.667, "formation_energy_eV_per_atom": -0.57, "structure_is_from": "the Materials Project"}, {"formula": "CaGe2", "space_group": "R-3m", "share_of_atoms": 0.25, "formation_energy_eV_per_atom": -0.56, "structure_is_from": "the Materials Project"}, {"formula": "Ge", "share_of_atoms": 0.083}], "energy_above_that_mixture_meV_per_atom": 71}, "structure": {"cell": {"a": 4.143, "b": 25.467, "c": 4.282}, "sites": [["Ca", "2a", 0, 0, 0], ["Ca", "4j", 0, 0.3172, 0.5], ["Ni", "4i", 0, 0.1295, 0], ["Ge", "2c", 0.5, 0, 0.5], ["Ge", "4i", 0, 0.2208, 0], ["Ge", "4i", 0, 0.4133, 0], ["Ge", "4j", 0, 0.0871, 0.5]], "relaxed_in": "r²SCAN", "before_relaxation": {"source": "a calculated one from the Alexandria database", "space_group": "Cmmm", "cell": {"a": 4.213, "b": 25.609, "c": 4.305}, "sites": [["Ca", "2a", 0, 0, 0], ["Ca", "4j", 0, 0.317, 0.5], ["Ni", "4i", 0, 0.1295, 0], ["Ge", "2c", 0.5, 0, 0.5], ["Ge", "4i", 0, 0.2212, 0], ["Ge", "4i", 0, 0.4134, 0], ["Ge", "4j", 0, 0.0864, 0.5]]}}, "notes_on_the_results": {"notes": ["The relaxed crystal is itself among the listed phases, one from Alexandria.", "No lower state came from starting with parallel or opposed spins."]}, "run_times": {"relaxation_and_ground_state": ["The learned potential PET-OMat, first guess at the structure, which DFT may not use (12 atoms): 7 s on 4 vCPUs (Intel Xeon).", "r²SCAN single point, 3 runs: from 7 s (12 atoms, 60 k-points, spin-polarised) to 30 s (24 atoms, 144 k-points, spin-polarised, light settings) on 16 vCPUs (AMD EPYC), summing to 48 s.", "r²SCAN single point, 10 runs (light settings): from 9 s (12 atoms, 288 k-points) to 5.9 min (24 atoms, 144 k-points, spin-polarised) on 4 vCPUs, summing to 11 min.", "r²SCAN relaxation (12 atoms, 243 k-points, 6 steps): 52 s on 4 vCPUs (Intel Xeon 6975P-C).", "r²SCAN relaxation (12 atoms, 480 k-points, 5 steps): 4 s on one H100 GPU.", "r²SCAN single point with band energies (12 atoms, 200 k-points, bands at 179 k-points): 68 s on 4 vCPUs (Intel Xeon 6975P-C).", "Together these used 65 vCPU-minutes and 4 s of an H100."]}}